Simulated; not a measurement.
{"formula": "Mg2Pd6Te", "space_group": "P-62m", "property": "optical response and colour of a metal", "method": {"name": "r²SCAN", "program": "dft", "known_error": "In our tests on 21 metals, its reflectance near 633 nm missed the measured one by 4 percentage points in the median, but by 19 to 28 in copper, TiN and AuAl₂, and in an earlier test by 38 in VN."}, "notes": ["The spectrum is that of independent particles, without local fields or spin–orbit coupling. The free electrons' damping isn't calculated, but taken as 0.1 eV. The transitions between bands are smeared by 0.1 eV, and their lifetimes, which would smooth peaks and dips, are left out.", "A reflectance is a flat surface's at normal incidence, and the colour is that of its mirror reflection in daylight. They and ε are means over polarisations. The film is free-standing and has that mean ε, and the sunlight is AM1.5G. The sphere is far smaller than the wavelength, and a value for a range is a mean over photon energy.", "The lowest plasmon is taken as the first energy at which ε₁ rises through zero with an ε₂ under 2, or under 5 if that zero is sharp."], "structure": {"cell": {"a": 7.458, "c": 3.036}, "sites": [["Mg", "2c", "1/3", "2/3", 0], ["Pd", "3f", 0.3008, 0, 0], ["Pd", "3g", 0.6245, 0, 0.5], ["Te", "1b", 0, 0, 0.5]], "relaxed_in": "r²SCAN", "starting_structure": "a calculated one from the Alexandria database"}, "values": {"unscreened_plasma_energy_of_free_electrons_eV": 4.2, "least_unscreened_plasma_energy_over_polarisations_eV": 3.72, "polarisation_of_plasmon_and_onset": "along c", "lowest_plasmon_eV": null, "interband_onset_eV": null, "reflectance_percent": {"450 nm": 48, "550 nm": 62, "633 nm": 66, "650 nm": 66}, "permittivity_at_633_nm": {"ε1": -10, "ε2": 19}, "interband_ε2": {"0.5 eV": 51, "0.75 eV": 42, "1 eV": 35, "1.25 eV": 48, "1.5 eV": 29, "2 eV": 18, "3 eV": 9.4, "5 eV": 5.4}, "plasmonic_quality_−ε1/ε2_at_633_nm": 0.55, "colour_CIELAB": {"L*": 83, "a*": -1, "b*": 12, "C*": 12}, "sunlight_absorbed_by_an_opaque_piece_percent": 37, "daylight_through_a_10_nm_film_percent": 29, "width_of_hyperbolic_range_eV": 0.0, "absorption_of_a_small_sphere_in_water_um2_per_um3": {"400 to 700 nm": 22, "700 to 1350 nm": 4.1}, "mean_interband_ε2_from_800_to_2500_nm": 41}, "ground_state": {"method": "r²SCAN", "program": "dft", "energy_above_hull_meV_per_atom": 102, "magnetic_order": "none"}, "notes_on_the_results": {"notes": ["The free electrons' plasma energy is 4.20 eV (3.7 across c and 5.0 along c). The plasmon is given for light polarised along c, where the crystal conducts best. That polarisation's ε₁ first rises through zero at 4.28 eV, but with an ε₂ of 5.5 that is too damped to count as a plasmon. That polarisation has no plasmon up to 24 eV.", "Up to 8 eV, the mean ε₂ of the transitions between bands has a local peak of 51 at 1.2 eV. For light polarised along c, the ε₂ of the transitions between bands is already over 1 at 0.3 eV, the lowest energy that is looked at, so no onset is given.", "At 633 nm, depending on the polarisation, it reflects 65% across c and 67% along c, a contrast of 2 points.", "The absorption of a small sphere of it in water has no strong, clear peak between 0.5 and 5 eV, but rises to 81 μm² per μm³ by 5 eV. The sphere's plasmon needs ε₁ near −3.5 and a small ε₂.", "From 6.48 eV to 8 eV, the highest that is looked at, ε₁ is negative for one polarisation and positive for another, and that is the widest of several such stretches. But to count as hyperbolic it has to be larger in size than ε₂ in both, and no such range is 0.05 eV wide. Within that stretch it comes nearest at 7.82 eV, where ε is 0.58 + 3.8i across c and −0.54 + 3.6i along c."]}, "run_times": {"this_property": ["r²SCAN single point with independent-particle optics (9 atoms, 504 k-points, 149 bands, k·p interpolation between the k-points): 2.7 min on 4 vCPUs (Intel Xeon)."]}}